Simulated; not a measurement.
{"formula": "KTaO3", "space_group": "Pm-3m", "property": "the optical frequencies, with the atoms that move in each", "method": {"name": "lattice dynamics at Γ, starting from the crystal as relaxed in r²SCAN+rVV10", "program": "our DFT code", "run_in": "r²SCAN+rVV10", "as_run": ["Our DFT code calculated the vibrations at Γ from displacements in r²SCAN+rVV10, for the relaxed crystal."], "in_general": "The harmonic frequencies at the zone centre of the primitive cell are calculated in the ground state's own method and magnetic order, for a metal or an insulator. They leave out the longitudinal shift, anharmonicity and the rest of the zone, so they can't show that a crystal is stable. Against 15 or more crystals' measurements, r²SCAN's and HSE06's highest frequency was typically 2 or 3% off, more if soft. Our DFT code gives the force constants, or VASP the forces on displaced atoms, from which our own scripts take them. The scripts impose the crystal's symmetry and the acoustic sum rule, and find the modes."}, "notes": ["Our DFT code calculated the vibrations at Γ from displacements in r²SCAN+rVV10, for the relaxed crystal."], "structure": {"cell": {"a": 3.981}, "sites": [["K", "1a", 0, 0, 0], ["Ta", "1b", 0.5, 0.5, 0.5], ["O", "3c", 0, 0.5, 0.5]], "relaxed_in": "r²SCAN+rVV10", "starting_structure": "a measured one from the Crystallography Open Database"}, "values": {"lowest_optical_vibration_at_Γ_in_cm⁻¹": 52, "highest_vibration_at_Γ_without_the_longitudinal_shift_in_cm⁻¹": 541}, "notes_on_the_results": {"notes": ["Optical vibrations at Γ in cm⁻¹, each with the element that has the largest share of its kinetic energy: 52 (×3, 69% O), 195 (×3, 81% K), 269 (×3, 100% O), 541 (×3, 100% O). In a polar crystal these are the transverse frequencies.", "Each element's frequency in cm⁻¹, if one of its atoms moved in every primitive cell, all in step, with the other atoms held, as a root mean square over sites and directions: K 176, Ta 52 and O 352. That leaves out the forces between an atom and its own copies, the nearest 4.0 Å away, so an atom that moved alone could be far faster. The root mean square of all the frequencies at Γ, with the three acoustic ones as zero, is 285 cm⁻¹."]}, "run_times": {"this_calculation": ["Our DFT code, r²SCAN+rVV10 finite-difference Γ-point phonons with their ground state (5 atoms, 128 k-points): 55 s on 4 vCPUs (Intel Xeon)."]}}